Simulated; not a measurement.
{"formula": "K2ZrTiO5", "space_group": "Cmc2_1", "property": "band gap", "method": {"name": "HSE06, without phonons or spin–orbit coupling, but for the values that name the coupling", "program": "dft"}, "notes": ["HSE06's band edges were sought on its k-mesh, at points where the ground state's bands lie at or near their edges, and where its own levels pointed to a narrower gap. So a place that symmetry doesn't fix is usually taken from those bands, and is only rough.", "Coordinates of k are in the reciprocal axes of the conventional cell."], "structure": {"cell": {"a": 3.311, "b": 12.78, "c": 12.997}, "sites": [["K", "4a", 0, 0.0736, 0], ["K", "4a", 0, 0.1688, 0.3819], ["Zr", "4a", 0, 0.2229, 0.6493], ["Ti", "4a", 0, 0.4809, 0.2327], ["O", "4a", 0, 0.0486, 0.6635], ["O", "4a", 0, 0.2754, 0.0473], ["O", "4a", 0, 0.3181, 0.2477], ["O", "4a", 0, 0.3757, 0.6831], ["O", "4a", 0, 0.4936, 0.863]], "relaxed_in": "r²SCAN", "starting_structure": "a calculated one from the Alexandria database"}, "values": {"band_gap_eV": 5.32, "gap_type": "direct", "valence_top_at": "near k = (0.14, 0, 0)", "conduction_bottom_at": "near k = (0.14, 0, 0)", "least_direct_gap_eV": 5.32, "band_gap_with_spin_orbit_eV": 5.31}, "ground_state": {"method": "r²SCAN", "program": "dft", "energy_above_hull_meV_per_atom": 60, "band_gap_eV": 4.05, "magnetic_order": "none"}, "notes_on_the_results": {"notes": ["The gap with spin–orbit coupling is HSE06's, less the 0.01 eV that the coupling takes from the gap in r²SCAN on this structure."], "on_the_method": {"known_error": "In our tests on 35 oxides of early transition metals to which it gave over 4 eV, HSE06's gap was always wider than the measured one, mostly an edge of absorption, by 1.0 eV on average."}}, "run_times": {"this_property": ["HSE06 single point with band energies (18 atoms, 20 k-points, bands at 6 k-points): 11 s on 16 vCPUs (AMD EPYC).", "r²SCAN+SOC single point with band energies (18 atoms, 48 k-points, with a search for the band edges over many further k-points): 31 s on 16 vCPUs (AMD EPYC).", "Together these used 11 vCPU-minutes.", "Of these, the runs added for a study of the band edges with spin–orbit coupling (methods run: r²SCAN+SOC) used 8.3 vCPU-minutes.", "A calculation may also rest on runs that weren't added for it."]}}